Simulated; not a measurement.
{"formula": "Cr2Ta2O11", "space_group": "R-3m", "property": "refractive index and optical absorption", "method": {"name": "r²SCAN+rVV10 by independent particles, moved to HSE06's gap, without excitons, local fields, phonons or spin–orbit coupling", "program": "dft", "known_error": "In our tests on 54 crystals with direct gaps over 1.2 eV, it missed the refractive index measured below the gap by 3% on average, while Abbe numbers were about a quarter too high, and absorption near the edge was often only half the measured."}, "notes": ["Local fields would lower the index and the absorption most for light polarised perpendicular to its layers. In our tests on four layered semiconductors, that index less the one within the layers was 0.2 to 0.6 too high, so a large birefringence may be half the real one, and a small one many times too small or of the wrong sign.", "The chromate ion also absorbs light below this gap, by an excitation within the ion, so the gap is no edge of absorption. The onsets and the Abbe number are then too high, and the index too low.", "The onsets share the error of HSE06's gap. We have no test on chromates, and in our tests on 35 oxides of other early transition metals with wide gaps, HSE06 lay 1.0 eV above the measured edge of absorption on average.", "Coordinates of k are in the reciprocal axes of the conventional cell.", "The remaining notes are on the crystal's structure and ground state.", "The gap in r²SCAN+rVV10 is typically 20 to 30% too narrow, by our tests."], "caution": "Some of these results are doubtful; see the notes after them.", "values": {"refractive_index_at_long_wavelengths": 2.24, "electronic_permittivity": 5.0, "refractive_index_at_589_nm": 2.36, "birefringence_at_long_wavelengths": 0.009, "birefringence_at_589_nm": 0.002, "abbe_number": 13, "onset_of_direct_absorption_at_1_per_μm_eV": 3.22, "onset_above_band_gap_eV": 0.04, "onset_of_direct_absorption_at_10_per_μm_eV": 3.81, "direct_absorption_at_589_nm_per_μm": 0, "efficiency_of_an_ideal_solar_cell_0.5_μm_thick_by_direct_absorption_percent": 2.6}, "structure": {"cell": {"a": 5.527, "c": 23.794}, "sites": [["Cr", "6c", 0, 0, 0.3815], ["Ta", "6c", 0, 0, 0.1236], ["O", "6c", 0, 0, 0.3157], ["O", "9d", 0.5, 0, 0.5], ["O", "18h", 0.1645, 0.8355, 0.5957]], "relaxed_in": "r²SCAN+rVV10", "starting_structure": "a calculated one from the Open Quantum Materials Database"}, "ground_state": {"method": "r²SCAN+rVV10", "program": "dft", "energy_above_hull_meV_per_atom": 0, "magnetic_order": "none"}, "notes_on_the_results": {"notes": ["Every transition is moved up by 0.97 eV, which makes the least direct gap 3.18 eV, as in HSE06. That is also its band gap.", "The transition across r²SCAN+rVV10's least direct gap, at the zone-boundary point k = (0, 0, 1.5), is weak: its Kane energy 2|p|²/m is 0.17 eV, as a mean over polarisations (0.15 across c and 0.21 along c). Several states lie at each end, and the Kane energy is summed over those at one end. The first transition at that point whose mean Kane energy is 1 eV or more lies 0.72 eV higher.", "The polarisations' onsets lie close together: their spread, from where one reaches 1 per μm to where all do, is 0.01 eV.", "Up to 10 eV, the mean ε₂, smoothed, has peaks of 7.2 at 4.3 eV, 8.1 at 5.6 eV, 6.7 at 6.3 eV and 5.3 at 8.0 eV.", "Sunlight (AM1.5G) offers 1.1 mA/cm² above the band gap of 3.18 eV, of which a film 500 nm thick on a mirror, with no reflection at its front, absorbs 1.0. With only the radiative loss of a perfect absorber with that gap, a film's efficiency would be 2.6%.", "Spin–orbit coupling, which is left out, narrows the least direct gap by 0.07 eV, and may move the onsets by as much."]}, "run_times": {"this_property": ["HSE06 single point with band energies (15 atoms, 49 k-points, bands at 3 k-points): 19 s on 16 vCPUs (AMD EPYC).", "r²SCAN+rVV10 single point with independent-particle optics, 2 runs (15 atoms, 108 k-points): 20 s (1 k-point for the optics, 42 empty bands) and 6.8 min (66 empty bands) on 4 vCPUs (AMD EPYC).", "Together these used 34 vCPU-minutes."]}}